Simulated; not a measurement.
{"material": "amorphous La₆₀Hf₄₀ oxynitride with 7% N", "family": "amorphous high-κ oxides", "design": {"base": "Hf", "second": "La", "second_percent": 60, "third": null, "third_percent": 0, "fourth": null, "fourth_percent": 0, "nitrogen": 7}, "nominal_atomic_percent": {"Hf": 15.14, "La": 22.71, "N": 4.35, "O": 57.81}, "method": "One cell of this glass, which learned potentials quenched from the melt and DFT then relaxed. One cell's values scatter about the glass's. Springs kept the hot anions from pairing. So fast a quench leaves more disorder than a real glass has, and the composition may really crystallise or unmix. VASP then calculated the cells in r²SCAN+rVV10 at one k-point, without spin. A cell counts as relaxed if no force is over 0.15 eV/Å. A learned potential proposes how the ions follow a strain or a field, and directions in which it slides are pinned. That can leave one cell's modulus a fifth too high. The moduli are Voigt's averages, an upper bound. Neighbours are counted within 1.32 times the cation's usual distance to its three nearest anions, and their means are over the cations. The mean bond length averages each kind of bond's median. The formation energy is from the elements' crystals and molecules, whose runs had their own cutoff and k-meshes, with no correction. The electrons' responses are plain r²SCAN's. The spectrum is of independent electrons on a finer mesh, with the empty bands raised by HSE06's shift. Tauc's line is fitted where α is 30,000 to 200,000 per cm, and no gap is given where it ends well below the cells' lowest transitions. The index is at 633 nm, from ε∞ in a finite field, with that spectrum's dispersion.", "check_against_measurements": {"summary": "Against measurements on dense films and bulk glasses of oxides and oxynitrides, this method's mean error, and its root-mean-square error in a change, were: density 1% low and 5% (45 cases); Young's modulus 18% low and 21% (29 cases); index 1% high and 3% (34 cases); dielectric constant κ 3% low and 37% (76 cases); Tauc gap 13% low and 23% (31 cases, and 1 with no value). Over amorphous materials of all sorts, they were 1% high and 2% for 50 bond lengths, and 1% high and 13% for 53 coordination numbers. No formation energy or thermal conductivity was compared.", "properties": {"density": {"bar": "met", "least_change_taken_as_resolved": "12%"}, "Young's modulus": {"bar": "missed, with an error in a change of 21% (23% among films), against a bar of 11% and 64% for predicting no change", "least_change_taken_as_resolved": "26%"}, "refractive index": {"bar": "missed, with an error in a change of 4.1% among films, against a bar of 3.5% and 19% for predicting no change", "least_change_taken_as_resolved": "7%"}, "dielectric constant κ": {"bar": "missed, with an error in a change of 37% (45% among films), against a bar of 15% and 90% for predicting no change", "least_change_taken_as_resolved": "57%"}, "Tauc gap": {"bar": "missed, with an error in a change of 23%, against a bar of 9% and 39% for predicting no change", "least_change_taken_as_resolved": "26%"}, "mean bond length": {"bar": "missed, with an error in a change of 2.7% among films, against a bar of 2% and 22% for predicting no change", "least_change_taken_as_resolved": "4%"}, "mean coordination number": {"bar": "missed, with an error in a change of 13% (15% among films), against a bar of 10% and 69% for predicting no change", "least_change_taken_as_resolved": "17%"}}}, "known_limit": "In the comparison with measurements, five of nine films with much La or Zr had a calculated κ of 1.6 to 1.8 times the measured one, though two of LaLuO₃ had a third too little. So a rise in κ that comes from adding either may not be real.", "atoms_in_the_cell": {"Hf": 15, "La": 23, "N": 5, "O": 57}, "density_g_per_cm3": 7.407, "youngs_modulus_gpa": 88.378, "mean_coordination": 6.316, "mean_bond_length_angstrom": 2.337, "formation_energy_ev_per_atom": -3.543, "bulk_modulus_gpa": 91.531, "shear_modulus_gpa": 33.0, "failures": [], "structure_from_the_learned_potential": {"cubic_cell_side_angstrom": 11.569, "positions_angstrom": {"Hf": [[6.596, 3.648, 7.666], [6.464, 4.941, 10.408], [1.314, 11.38, 3.891], [9.222, 0.759, 8.006], [3.327, 8.145, 2.904], [4.849, 8.38, 11.424], [6.509, 1.325, 10.7], [2.87, 11.003, 9.736], [7.237, 3.37, 4.382], [4.504, 6.68, 8.867], [0.004, 8.107, 5.162], [1.509, 2.607, 1.5], [8.302, 7.07, 7.46], [0.482, 2.748, 10.09], [6.203, 9.218, 5.13]], "La": [[11.241, 8.65, 8.649], [9.597, 10.898, 4.963], [7.445, 9.167, 1.916], [1.818, 5.255, 7.099], [9.869, 4.131, 7.536], [10.003, 0.161, 11.092], [1.026, 0.507, 7.326], [8.888, 6.39, 3.851], [10.568, 2.765, 4.37], [4.037, 11.278, 1.415], [5.222, 4.5, 1.813], [7.648, 1.039, 2.375], [5.116, 6.001, 5.163], [8.839, 7.19, 10.785], [6.294, 0.817, 6.216], [1.472, 6.01, 11.196], [3.722, 2.583, 9.39], [6.721, 9.728, 8.713], [11.201, 8.523, 1.778], [9.521, 3.755, 0.657], [1.63, 5.457, 3.512], [3.674, 2.489, 4.303], [2.905, 9.03, 6.512]], "N": [[5.806, 2.435, 3.009], [4.885, 8.926, 1.8], [2.348, 1.09, 2.504], [5.749, 3.197, 5.845], [0.602, 10.083, 5.588]], "O": [[8.281, 1.849, 0.142], [2.18, 0.938, 5.317], [11.273, 4.544, 10.641], [9.117, 7.446, 1.563], [1.53, 3.136, 8.402], [4.69, 6.362, 11.109], [5.201, 10.394, 6.502], [9.466, 10.304, 1.119], [5.03, 4.618, 8.711], [6.671, 6.69, 9.248], [0.094, 4.27, 5.942], [3.111, 4.597, 5.258], [8.723, 8.619, 8.842], [0.179, 3.764, 2.469], [8.996, 4.262, 5.123], [8.776, 3.156, 2.677], [4.433, 8.471, 4.684], [3.873, 6.863, 7.005], [2.966, 3.812, 2.341], [7.837, 4.072, 9.379], [4.408, 0.654, 10.667], [7.124, 7.857, 3.949], [11.215, 6.714, 3.57], [1.889, 7.187, 1.649], [3.34, 0.539, 8.125], [6.792, 8.76, 11.178], [4.576, 8.677, 9.262], [4.058, 6.221, 3.111], [10.58, 10.98, 8.784], [3.289, 9.768, 11.317], [8.071, 11.019, 6.929], [7.063, 10.645, 3.994], [7.61, 5.332, 0.384], [6.689, 5.135, 3.576], [2.149, 3.372, 11.255], [9.672, 7.508, 6.045], [10.484, 1.122, 6.432], [6.757, 8.225, 6.786], [7.89, 0.192, 9.633], [2.175, 9.866, 2.825], [0.796, 7.466, 6.997], [6.342, 0.029, 0.723], [7.415, 5.371, 6.866], [1.76, 9.854, 8.511], [8.145, 1.489, 4.673], [9.734, 6.195, 8.609], [11.329, 1.998, 0.366], [8.166, 2.386, 7.314], [2.577, 6.18, 9.28], [1.451, 0.766, 10.106], [5.635, 3.209, 11.185], [11.254, 7.771, 10.914], [10.203, 9.052, 3.806], [1.95, 7.623, 4.602], [11.058, 0.509, 3.529], [10.351, 2.151, 9.151], [5.903, 1.911, 8.679]]}}, "structure_relaxed_by_dft": {"cubic_cell_side_angstrom": 11.54, "positions_angstrom": {"Hf": [[6.559, 3.774, 7.703], [6.322, 5.07, 10.444], [1.233, 11.335, 3.898], [9.105, 0.809, 7.951], [3.349, 8.057, 2.925], [4.805, 8.396, 11.469], [6.48, 1.39, 10.766], [3.077, 10.876, 9.653], [7.192, 3.192, 4.555], [4.451, 6.822, 8.82], [11.501, 8.054, 5.114], [1.511, 2.555, 1.51], [8.18, 7.162, 7.352], [0.474, 2.773, 10.049], [6.204, 9.259, 4.924]], "La": [[11.288, 8.638, 8.596], [9.491, 10.8, 4.994], [7.597, 8.982, 1.834], [1.849, 5.3, 7.061], [9.923, 4.136, 7.502], [9.938, 0.157, 11.023], [0.927, 0.472, 7.364], [8.83, 6.19, 3.828], [10.535, 2.701, 4.386], [4.082, 11.237, 1.548], [5.266, 4.403, 1.911], [7.652, 1.011, 2.421], [5.12, 5.997, 5.168], [9.004, 6.929, 10.639], [5.833, 0.748, 6.739], [1.53, 5.954, 11.167], [3.684, 2.626, 9.497], [6.833, 9.662, 8.959], [11.229, 8.4, 1.711], [9.486, 3.787, 0.74], [1.631, 5.376, 3.532], [3.653, 2.4, 4.369], [2.909, 9.143, 6.296]], "N": [[5.812, 2.331, 3.091], [4.93, 8.89, 1.867], [2.306, 1.023, 2.524], [5.664, 3.056, 5.978], [0.596, 10.047, 5.629]], "O": [[8.261, 1.907, 0.184], [1.969, 1.015, 5.33], [11.17, 4.544, 10.591], [9.256, 7.16, 1.486], [1.556, 3.279, 8.408], [4.629, 6.403, 11.078], [4.857, 10.713, 5.424], [9.577, 10.026, 0.858], [4.94, 4.716, 8.731], [6.588, 6.826, 9.162], [0.142, 4.257, 5.863], [3.133, 4.56, 5.258], [8.761, 8.555, 8.862], [0.162, 3.701, 2.44], [8.943, 4.194, 5.27], [8.769, 3.26, 2.751], [4.479, 8.267, 4.662], [3.844, 6.975, 6.979], [2.962, 3.701, 2.386], [7.78, 4.323, 9.378], [4.438, 0.674, 10.699], [7.098, 7.735, 3.91], [11.157, 6.612, 3.634], [1.898, 7.141, 1.642], [3.877, 0.169, 8.005], [6.753, 8.709, 11.167], [4.523, 8.848, 9.303], [4.047, 6.126, 3.061], [10.488, 10.969, 8.748], [3.257, 9.796, 11.383], [7.892, 11.053, 6.965], [7.366, 10.445, 3.725], [7.464, 5.322, 0.475], [6.675, 4.969, 3.691], [2.139, 3.399, 11.247], [9.527, 7.626, 5.933], [10.421, 1.112, 6.431], [6.692, 8.522, 6.742], [7.817, 0.271, 9.63], [2.252, 9.812, 2.98], [0.668, 7.379, 6.941], [6.385, 11.539, 0.741], [7.16, 5.532, 6.748], [1.784, 9.873, 8.461], [8.252, 1.441, 4.657], [9.661, 6.213, 8.394], [11.374, 1.915, 0.294], [8.128, 2.498, 7.398], [2.53, 6.327, 9.238], [1.718, 0.871, 9.801], [5.563, 3.285, 11.205], [11.301, 7.633, 10.802], [10.305, 9.082, 3.685], [1.939, 7.575, 4.598], [10.944, 0.465, 3.509], [10.373, 2.118, 9.091], [5.885, 2.086, 8.813]]}}, "run_times": ["melt and quench on the learned potential PET-MAD-S 1.6 (with VASP's single points, to correct its pressure), 6 runs (98 to 100 atoms): 6,245 to 12,707 s each on 4 vCPUs (AMD EPYC).", "r²SCAN+rVV10 relaxation in VASP, 6 runs (98 to 100 atoms): 895 to 7,930 s each on 16 vCPUs (AMD EPYC, Intel Xeon).", "r²SCAN response to a field in VASP, 4 runs (98 to 100 atoms): 2,625 to 5,876 s each on 16 vCPUs (AMD EPYC).", "r²SCAN+rVV10 force constants in VASP, 4 runs (98 to 100 atoms): 991 to 1,864 s each on 16 vCPUs (AMD EPYC, Intel Xeon).", "r²SCAN+rVV10 elastic constants in VASP, 6 runs (98 to 100 atoms): 1,858 to 8,986 s each on 16 vCPUs (AMD EPYC, Intel Xeon).", "HSE06 levels in VASP, 4 runs (98 to 100 atoms): 350 to 476 s each on 16 vCPUs (Intel Xeon).", "r²SCAN optical spectrum in VASP, 4 runs (98 to 100 atoms): 817 to 1,256 s each on 16 vCPUs (AMD EPYC, Intel Xeon).", "r²SCAN response to a field in VASP (again, by damped steps, as the Born charges had missed their sum rule) (98 atoms): 6,918 s on 16 vCPUs (AMD EPYC)."]}